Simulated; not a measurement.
{"formula": "K3Bi3NpSe8", "space_group": "R-3m", "property": "altermagnetism and spin splitting", "method": {"name": "r²SCAN+rVV10", "program": "dft", "known_error": "Its classing of a given order agreed with a second analysis for all 137 antiferromagnets in our tests, so it is as sure as the calculated order and structure."}, "notes": ["These values belong to the calculated collinear order, which may well not be the real one, and another order would have others.", "The values leave out spin–orbit coupling.", "The remaining notes are on the crystal's structure and ground state.", "A partly filled 5f shell has several states in r²SCAN, and a calculation can end in one that is up to 0.1 eV per atom above the lowest, with another gap and another ranking of the magnetic orders.", "The moments on neptunium are the spins alone, without the orbital moment, which opposes the spin and is usually as large or larger. The real moments on neptunium, and their order, may be quite different, or they may vanish.", "r²SCAN puts the filled 5f levels of neptunium too high and the empty ones too low, so the real gap may be much wider than r²SCAN's. The ground state leaves out spin–orbit coupling, which may narrow or close its gap.", "r²SCAN+rVV10 can choose the wrong magnetic order, or give one to a crystal that really has none."], "caution": "The crystal's structure or ground state is in some doubt; see the notes after the results.", "structure": {"cell": {"a": 8.43, "c": 23.171}, "sites": [["K", "9d", 0.5, 0, 0.5], ["Bi", "9e", 0.5, 0, 0], ["Np", "3a", 0, 0, 0], ["Se", "6c", 0, 0, 0.2615], ["Se", "18h", 0.1611, 0.8389, 0.0689]], "relaxed_in": "r²SCAN+rVV10", "starting_structure": "a calculated one from the Alexandria database"}, "values": {"is_altermagnet": false, "largest_spin_moment_within_a_sphere_μB": 3.07}, "ground_state": {"method": "r²SCAN+rVV10", "program": "dft", "energy_above_hull_meV_per_atom": 10, "magnetic_order": "antiferromagnetic", "kind_of_order_is_decided_in_this_method": false}, "notes_on_the_results": {"notes": ["In the calculated order, spins are opposed in 2/3 of the Np–Np pairs at 8.43 Å and in 1/3 at 9.13 Å. The real crystal's pattern can be another.", "It isn't an altermagnet, since a translation takes one spin's atoms to the other's, which makes the two spins' bands the same at every k-point. None of the orders that were searched is one.", "The remaining notes are on the crystal's structure and ground state.", "The magnetic order is undecided, since the orders that were compared may have ended in different structures or states."]}}